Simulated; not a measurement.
{"formula": "HfWO4", "space_group": "Cmmm", "property": "band gap", "method": {"name": "HSE06, without phonons or spin–orbit coupling", "program": "dft", "known_error": "In our one test on a magnet of a 4d or 5d metal HSE06's gap was about 2 eV wider than the measured one, and in 44 magnetic insulators of 3d metals it missed by 0.7 eV on average."}, "notes": ["Those differ slightly, which adds to the error of any difference between the runs, and can by itself fail a check.", "Whether the gap is direct is judged in the zone of the magnetic cell, which is twice as large as the crystal's primitive cell and folds its bands.", "Spin–orbit coupling, which is left out, may change this gap.", "An atomic sphere holds only a third to three quarters of a 4d or 5d ion's spin.", "The remaining notes are on the crystal's structure and ground state.", "The gap in r²SCAN+U may be too narrow, but a U on Mo or W can also open a gap in a crystal that is really a metal.", "The magnetic orders were compared without spin–orbit coupling, which is strong on W, and can change which is lowest.", "r²SCAN+U can choose the wrong magnetic order, or give one to a crystal that really has none."], "caution": "Some of these results are doubtful; see the notes after them.", "structure": {"cell": {"a": 6.707, "b": 6.792, "c": 3.211}, "sites": [["Hf", "2a", 0, 0, 0], ["W", "2c", 0.5, 0, 0.5], ["O", "4h", 0.1996, 0, 0.5], ["O", "4i", 0, 0.3049, 0]], "relaxed_in": "r²SCAN+U (U = 3 eV on W)", "starting_structure": "a calculated one from the Alexandria database"}, "values": {"band_gap_eV": 0.95, "gap_type": "indirect", "least_direct_gap_eV": 1.09, "band_gap_with_spin_orbit_eV": null, "sizes_of_the_largest_moments_within_atomic_spheres_μB": {"W": 0.9}}, "ground_state": {"method": "r²SCAN+U", "program": "dft", "energy_above_hull_meV_per_atom": 67, "band_gap_eV": 1.26, "band_gap_with_spin_orbit_eV": 1.3, "magnetic_order": "antiferromagnetic"}, "notes_on_the_results": {"notes": ["HSE06's state is the lower of two that were found with the d or f orbitals filled differently, by 4 meV per atom.", "HSE06 can hold up moments and open a false gap in a compound of a 4d or 5d metal that is really a metal, as many ruthenates and molybdates are.", "HSE06 with spin–orbit coupling isn't set up here for magnets. The change that the coupling makes in r²SCAN+U would leave a gap of 0.99 eV, but what it does to this partly filled shell there needn't hold in HSE06.", "The remaining notes are on the crystal's structure and ground state.", "One compound that might be among its lowest competing phases, W₈O₂₁ (from the Materials Project, space group Pbam, with 116 atoms in its primitive cell), went uncalculated, so the energy above the hull may be too low.", "A U works against bonds between atoms of Mo or W, and favours moments in their place: in our tests with r²SCAN, it removed the pairs of MoO₂'s measured structure, and took the real La₂Mo₂O₇ from 9 to 67 meV per atom above the hull. Here such atoms have moments and lie near enough to bond, so those moments, the structure and any gap may be false, and the crystal may seem more stable than it is."]}, "run_times": {"this_property": ["HSE06 single point with band energies (12 atoms, 45 k-points, bands at 4 k-points, spin-polarised): 30 s on 16 vCPUs (AMD EPYC).", "PBEsol+U single point, 2 runs (12 atoms, 3×3×3 k-mesh, spin-polarised): 5 to 8 s each on 4 vCPUs (AMD EPYC).", "PBEsol+U search for the lowest filling of the orbitals (12 atoms, 3×3×3 k-mesh, spin-polarised, light settings): 59 s on 4 vCPUs (AMD EPYC).", "HSE06 single point with band energies, 2 runs (12 atoms, 45 k-points, spin-polarised): 2.1 min (bands at 1 k-point) and 2.7 min (bands at 4 k-points) on 16 vCPUs (AMD EPYC).", "Together these used 90 vCPU-minutes."]}}